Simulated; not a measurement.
{"formula": "La2CoAg", "space_group": "Amm2", "property": "altermagnetism and spin splitting", "method": {"name": "r²SCAN", "program": "dft", "known_error": "Its classing of a given order agreed with a second analysis for all 137 antiferromagnets in our tests, so it is as sure as the calculated order and structure."}, "notes": ["These values belong to the calculated collinear order, which may well not be the real one, and another order would have others.", "The remaining notes are on the crystal's structure and ground state.", "r²SCAN puts the magnetic metals Cr, Fe and Co too low in energy beside many of their compounds, so one that has been made can seem unstable, most of all where that element is among its competing phases.", "r²SCAN can give a metal moments that are too large, or that the real one lacks, and can choose the wrong order."], "values": {"is_altermagnet": false, "largest_spin_moment_within_a_sphere_μB": 1.61}, "structure": {"cell": {"a": 4.819, "b": 3.919, "c": 11.079}, "sites": [["La", "2a", 0, 0, 0], ["La", "2b", 0.5, 0, 0.2817], ["Co", "2a", 0, 0, 0.7243], ["Ag", "2b", 0.5, 0, 0.5689]], "relaxed_in": "r²SCAN", "starting_structure": "a guess, made by putting other elements into a known structure and scaling its cell"}, "ground_state": {"method": "r²SCAN", "program": "dft", "energy_above_hull_meV_per_atom": 126, "magnetic_order": "antiferromagnetic"}, "notes_on_the_results": {"notes": ["In the calculated order, spins are parallel out to 3.92 Å, and opposed in all of the Co–Co pairs at 4.82 Å and in all at 5.88 Å. The real crystal's pattern can be another.", "It isn't an altermagnet, since a translation takes one spin's atoms to the other's, which makes the two spins' bands the same at every k-point. None of the orders that were searched is one.", "The remaining notes are on the crystal's structure and ground state.", "Another structure of this formula, one from Alexandria in space group P2_1/m, lies 58 meV per atom below the crystal."]}}